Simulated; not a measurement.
{"film": "amorphous In–Ga–Zn oxide (In:Ga:Zn = 1:1:4)", "defect": "one H in an oxygen vacancy", "method": "Plane-wave PAW DFT in VASP 6.6.1, with the potentials In_d, Ga_d_GW, Zn, O and H, at 450 eV, in a periodic amorphous cell of about 72 metal atoms, made self-consistent at the one k-point (¼, ¼, ¼). Each run begins with a rough one in PBEsol, which in a charged cell gives a BRMIX warning, as it starts from neutral atoms. Every run is a single point at a structure that r²SCAN relaxed in our DFT code, in a cell that a learned potential had quenched. A defect's structure is a minimum from a search about one site. It needn't be the lowest there, nor its charge the stable one. The cell has one defect for about 100 O, and a uniform background cancels any charge. Its O are matched to the perfect film's by the least movement, which also names any vacant site, and a distance from the defect is from the nearest of that site and its H. r²SCAN and LAK are meta-GGAs, and HSE06 is a screened hybrid. A hyperfine coupling, as ESR or ENDOR sees it, is between the cell's one unpaired electron and a nucleus, with the atoms at rest, scalar relativity and no spin–orbit coupling. It has an isotropic (Fermi contact) part and a dipolar one, and its principal values include both. The core's polarisation is included for O, and left out for the metals. The nuclear g-factors are 5.586 for ¹H, −0.758 for ¹⁷O, 1.231 for ¹¹⁵In, 1.344 for ⁶⁹Ga and 0.350 for ⁶⁷Zn, from PySCF's table. An atom's spin is that within its own sphere, so the atoms' spins add up to less than one, and H's small sphere holds only about 37% of a neutral H atom's. The spread is the share of the atoms over which the spin lies, by the participation ratio of their spins' sizes. The pattern's standard deviation is that in field of all the ESR lines together, resolved splittings included, from the couplings of all the cell's In, Ga and H, taken as those isotopes, over all directions, at a g of 2 and in a much greater field. It isn't one line's width, and where one nucleus gives most of it, ESR may see separate lines. In, Ga and Zn count as bonded to O within 2.65, 2.35 and 2.5 Å, and to H within 2.45, 2.2 and 2.25, and H to O within 1.3.", "film's_making": "The film is modelled by 6 cubic, periodic and stoichiometric cells of 156 atoms, with no surface and no hydrogen of their own. A learned potential cooled each from a melt, at 10 K/ps from 1,900 to 700 K, at no pressure. 2 more of this film's cells were dropped for beginning to crystallise. r²SCAN relaxed the cells to zero pressure, though a cube keeps a shear stress of about 1 GPa, and aged them: it put a vacancy (neutral, and +2) or a proton at each O, or a hydride beside each metal atom, relaxed, undid that and relaxed again, and kept any form that was over 0.04 eV lower with no O–O or metal–metal bond. A wider search can still find lower ones. A sputtered or ALD film isn't made so, and its structure may differ.", "known_errors": "Such a form is almost never the stable one, and many sites have none. Of about 2,100, 99% lay over the mean of the two neighbouring charges in HSE06, and a neutral H atom by 1.7 to 3.2 eV. In eight small radicals in r²SCAN, each element's largest principal values were on average within 3% of those of PySCF with all electrons. In another, whose spin lies in a p orbital of O, r²SCAN's isotropic part there was 50% too large, and HSE06's 4%. At a Zn with spin in its d shell, the core's term that is left out can exceed the isotropic coupling. In six defects' cells in r²SCAN, four k-points moved the largest isotropic coupling by at most 3%, though in three the gap closed, so a larger cell, which wasn't tried, might not hold the electron so. LAK's and HSE06's values are at r²SCAN's structure, and would differ at their own. No second code has repeated a film.", "lab_check": "Against the largest principal values at ten nuclei, of interstitial Zn in ZnSe, H in CaF₂, muonium in MgO and the radicals ZnH, GaO and InO, HSE06's median miss was 5%, with eight within 30%, which passes our bars of 15% and three quarters. r²SCAN's was 5%, and LAK's 6%. But the only Ga and In among them, in GaO and InO, were 46 and 68% too small in HSE06, 30 and 44% in r²SCAN, and 10 and 12% in LAK. We found no measured coupling of a vacancy, or in a film.", "series": "Hyperfine couplings: single H atoms in oxygen vacancies in amorphous In–Ga–Zn oxide (In:Ga:Zn = 1:1:4)", "cell": {"name": "cell 5, site 97, from a later search", "atoms_with_no_defect": "In12 Ga12 Zn48 O84", "side_Å": 12.55, "film's_density_g/cm³": 5.7}, "charge": "0", "hydrogen_is": "H on metal", "metals_about_the_vacant_site_in_the_perfect_film": "GaZn2", "atoms_within_4_Å_of_the_defect_or_described_below,_by_their_numbers_in_this_cell,_xyz_in_Å": "the vacant site: 0.25 0.85 -0.68; H 155: 0.00 0.00 0.00; Zn 71: 1.45 -0.28 0.62; Zn 41: -1.29 0.48 -1.29; Ga 17: 1.03 2.19 -1.61; O 113: -2.09 1.83 0.09; O 148: -0.50 -0.99 -2.56; O 118: -1.90 -0.43 1.99; O 130: 0.68 3.68 -0.50; O 84: 2.32 1.60 1.16; O 139: -2.76 -0.73 -0.52; O 83: 2.50 -1.28 -0.79; O 152: 2.86 1.86 -1.67; Zn 54: -1.98 -2.04 0.89; Zn 49: 1.53 -1.32 -2.52; Zn 48: -1.20 3.51 0.25; O 127: 1.99 -0.89 2.36; Zn 52: -1.18 1.44 2.64; O 74: 0.52 2.97 -3.23; Zn 56: 1.34 3.28 1.35; O 103: -0.86 -3.31 -0.01; O 144: -2.30 1.71 -2.83; Ga 22: 3.75 1.79 -0.05; O 136: -0.40 3.14 2.14; In 2: -3.60 0.69 0.98; In 8: -0.93 -3.08 -2.06; Zn 58: -1.42 3.45 -3.22; In 5: 1.08 5.53 -1.53", "about_this_form": ["In r²SCAN this form's highest filled level lies over the conduction edge or within 0.3 eV of it, so in a larger cell the band may take its electrons."], "electrons": "one more than O²⁻, OH⁻, H⁻ and H₂ need", "spin's_spread": {"r²SCAN": 0.036, "LAK": 0.034, "HSE06": 0.031}, "atom_with_the_most_spin_in_its_sphere": {"r²SCAN": "Ga 17", "LAK": "Ga 17", "HSE06": "Ga 17"}, "nuclei,_which_are_any_H_and_the_atoms_with_the_most_spin_or_contact_density": [{"nucleus": "¹H of atom 155", "neighbours_(and_how_many_O_each_metal_has)": "Zn at 1.60 Å (3 O), Zn at 1.89 Å (4 O); nearest O at 2.78 and 2.78 Å", "spin_in_s,_p_and_d": {"r²SCAN": "0.038 0.001 0.000", "LAK": "0.036 0.001 0.000", "HSE06": "0.035 0.001 0.000"}, "isotropic_coupling_MHz": {"r²SCAN": 150, "LAK": 141, "HSE06": 136}, "principal_values_MHz": {"r²SCAN": [147, 148, 155], "LAK": [138, 139, 147], "HSE06": [133, 134, 143]}}, {"nucleus": "⁶⁹Ga of atom 17", "neighbours": "O at 1.86, 1.87 and 1.89 Å; nearest metal Zn at 2.90 Å", "from_the_defect_Å": 1.8, "in_the_perfect_film": "O at 1.83, 1.84, 1.84 and 1.87 Å; nearest metal Zn at 3.07 Å", "moved_from_there_Å": 0.19, "spin_in_s,_p_and_d": {"r²SCAN": "0.138 0.114 0.002", "LAK": "0.148 0.118 0.000", "HSE06": "0.146 0.118 0.005"}, "isotropic_coupling_MHz": {"r²SCAN": 2702, "LAK": 2938, "HSE06": 2829}, "principal_values_MHz": {"r²SCAN": [2630, 2632, 2843], "LAK": [2859, 2861, 3095], "HSE06": [2752, 2755, 2979]}}, {"nucleus": "¹⁷O of atom 74", "neighbours_(and_how_many_O_each_metal_has)": "Ga at 1.86 Å (4 O), Ga at 1.87 Å (3 O), Zn at 2.00 Å (4 O)", "from_the_defect_Å": 3.33, "in_the_perfect_film": "Ga at 1.84 Å (4 O), Ga at 1.84 Å (4 O), Zn at 2.00 Å (4 O)", "moved_from_there_Å": 0.34, "spin_in_s,_p_and_d": {"r²SCAN": "0.007 0.059 0.000", "LAK": "0.007 0.064 0.000", "HSE06": "0.007 0.059 0.000"}, "isotropic_coupling_MHz": {"r²SCAN": -61.2, "LAK": -62.2, "HSE06": -62.8}, "principal_values_MHz": {"r²SCAN": [-48.9, -49.2, -85.5], "LAK": [-49.8, -50.3, -86.3], "HSE06": [-50.0, -50.6, -87.7]}}, {"nucleus": "¹⁷O of atom 152", "neighbours_(and_how_many_O_each_metal_has)": "Ga at 1.85 Å (4 O), Ga at 1.86 Å (3 O), Zn at 1.99 Å (5 O)", "from_the_defect_Å": 2.97, "in_the_perfect_film": "Ga at 1.84 Å (4 O), Ga at 1.85 Å (4 O), Zn at 1.96 Å (4 O)", "moved_from_there_Å": 0.12, "spin_in_s,_p_and_d": {"r²SCAN": "0.006 0.038 0.000", "LAK": "0.006 0.043 0.000", "HSE06": "0.006 0.039 0.000"}, "isotropic_coupling_MHz": {"r²SCAN": -56.3, "LAK": -57.4, "HSE06": -56.8}, "principal_values_MHz": {"r²SCAN": [-48.2, -48.3, -72.4], "LAK": [-49.0, -49.2, -74.0], "HSE06": [-48.2, -48.5, -73.5]}}, {"nucleus": "⁶⁷Zn of atom 41", "neighbours": "O at 2.05, 2.09, 2.09 and 2.21 Å; H at 1.89 Å; nearest metal Ga at 2.90 Å", "from_the_defect_Å": 1.7, "in_the_perfect_film": "O at 1.94, 2.00, 2.00 and 2.02 Å; nearest metal Zn at 3.11 Å", "moved_from_there_Å": 0.39, "spin_in_s,_p_and_d": {"r²SCAN": "0.005 0.011 0.018", "LAK": "0.004 0.011 0.018", "HSE06": "0.007 0.013 0.016"}, "isotropic_coupling_MHz": {"r²SCAN": 20.6, "LAK": 15.6, "HSE06": 27.1}, "principal_values_MHz": {"r²SCAN": [15.3, 17.3, 29.3], "LAK": [10.2, 11.6, 24.9], "HSE06": [21.8, 23.4, 36.0]}}, {"nucleus": "⁶⁷Zn of atom 71", "neighbours": "O at 1.92, 2.02 and 2.14 Å; H at 1.60 Å; nearest metal Zn at 2.99 Å", "from_the_defect_Å": 1.6, "in_the_perfect_film": "O at 1.92, 1.96, 2.02 and 2.17 Å; nearest metal Zn at 2.99 Å", "moved_from_there_Å": 0.26, "spin_in_s,_p_and_d": {"r²SCAN": "0.009 0.014 0.008", "LAK": "0.009 0.014 0.008", "HSE06": "0.009 0.014 0.006"}, "isotropic_coupling_MHz": {"r²SCAN": 41.0, "LAK": 39.8, "HSE06": 41.1}, "principal_values_MHz": {"r²SCAN": [36.8, 38.5, 47.8], "LAK": [35.8, 37.3, 46.4], "HSE06": [37.3, 38.7, 47.3]}}, {"nucleus": "¹¹⁵In of atom 5", "neighbours": "O at 2.10, 2.11, 2.12, 2.15 and 2.23 Å; nearest metal Zn at 2.98 Å", "from_the_defect_Å": 4.83, "in_the_perfect_film": "O at 2.08, 2.09, 2.12, 2.14 and 2.22 Å; nearest metal Zn at 2.96 Å", "moved_from_there_Å": 0.12, "spin_in_s,_p_and_d": {"r²SCAN": "0.005 0.002 0.001", "LAK": "0.004 0.002 0.001", "HSE06": "0.005 0.002 0.001"}, "isotropic_coupling_MHz": {"r²SCAN": 156, "LAK": 122, "HSE06": 130}, "principal_values_MHz": {"r²SCAN": [153, 154, 161], "LAK": [120, 120, 128], "HSE06": [127, 128, 136]}}], "ESR_pattern's_standard_deviation_mT": {"whole": {"r²SCAN": 109.3, "LAK": 118.2, "HSE06": 113.9}, "without_the_nucleus_that_adds_most": {"r²SCAN": 17.2, "LAK": 13.4, "HSE06": 14.2}}, "run_times": ["r²SCAN single point with spin, and hyperfine couplings, in VASP (156 atoms): 1,820 s on 16 vCPUs (AMD EPYC).", "LAK single point with spin, and hyperfine couplings, in VASP (156 atoms): 1,355 s on 16 vCPUs (AMD EPYC).", "HSE06 single point with spin, and hyperfine couplings, in VASP (156 atoms): 3,093 s on 32 vCPUs (Intel Xeon)."]}